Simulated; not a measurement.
{"formula": "Sc2MgNi3", "space_group": "P4/mmm", "property": "relaxed structure and formation energy", "method": {"name": "r²SCAN", "program": "dft", "known_error": "On alloys and other crystals with few anions or none in our tests, it missed measured formation enthalpies by 0.05 eV per atom and volumes by 1.5% on average. Its competing phases and elements may have used any of our builds. Put on one zero, their energies agreed within 0.13 meV per atom in nine of ten, but about one magnetic run in fifty ended in another state."}, "notes": ["A learned potential took the relaxation's first steps, and DFT finished it. No distortion of lower symmetry was looked for, except any that an order of spins or orbitals brings, so the crystal may be unstable against one.", "The hull is built from a list of measured and predicted phases of these elements, in the same method. Most of those were relaxed by a learned potential and then loosely by DFT, which in a few left the potential's cell as it was.", "In our tests the cohesive energies of 22 transition metals missed by 0.4 eV per atom on average, and a compound carries its elements' errors in proportion.", "The states at the Fermi level are averaged over about 0.1 eV.", "A label such as Ni1 counts that element's sites, in the structure's order.", "The formation energy is relative to hcp Sc (ferromagnetic in r²SCAN, unlike the real metal; the moments lower that metal by about 40 meV per Sc atom), hcp Mg and ferromagnetic fcc Ni.", "Our list of phases has no other structure of this formula, so none was compared."], "structure": {"cell": {"a": 3.125, "c": 9.232}, "sites": [["Sc", "2g", 0, 0, 0.3283], ["Mg", "1a", 0, 0, 0], ["Ni", "1d", 0.5, 0.5, 0.5], ["Ni", "2h", 0.5, 0.5, 0.165]], "relaxed_in": "r²SCAN", "before_relaxation": {"source": "a calculated one from the Alexandria database", "space_group": "P4/mmm", "cell": {"a": 3.124, "c": 9.466}, "sites": [["Sc", "2g", 0, 0, 0.3284], ["Mg", "1a", 0, 0, 0], ["Ni", "1d", 0.5, 0.5, 0.5], ["Ni", "2h", 0.5, 0.5, 0.1678]]}}, "values": {"formation_energy_eV_per_atom": -0.35, "energy_above_hull_meV_per_atom": 52, "cohesive_energy_eV_per_atom": 4.3, "band_gap_eV": 0.0, "states_at_fermi_level_per_eV_per_atom": 0.58, "unenhanced_sommerfeld_coefficient_mJ_per_K2_per_mol_of_atoms": 1.37, "density_g_per_cm3": 5.35, "volume_Å3_per_atom": 15.03, "magnetic_order": "none", "dimensions_of_bonding": 3, "is_polar": false, "nearest_neighbours_Å": {"Mg–Ni": 2.68, "Sc–Ni": 2.68}, "neighbours": {"Sc": "8 Ni (4 at 2.68 and 4 at 2.72 Å), 1 Mg at 3.03 Å and 5 Sc (4 at 3.13 and 1 at 3.17 Å)", "Mg": "8 Ni at 2.68 Å, 2 Sc at 3.03 Å and 4 Mg at 3.13 Å", "Ni1": "8 Sc at 2.72 Å and 6 Ni (2 at 3.09 and 4 at 3.13 Å)", "Ni2": "4 Sc at 2.68 Å, 4 Mg at 2.68 Å and 6 Ni (1 at 3.05, 1 at 3.09 and 4 at 3.13 Å)"}, "lowest_mixture_of_other_formulas": [{"formula": "ScNi2", "space_group": "Fd-3m", "share_of_atoms": 0.5, "formation_energy_eV_per_atom": -0.488, "structure_is_from": "the Materials Project"}, {"formula": "Sc2Mg3Ni2", "space_group": "Cmmm", "share_of_atoms": 0.389, "formation_energy_eV_per_atom": -0.274, "structure_is_by_analogy": true}, {"formula": "ScNi", "space_group": "Pm-3m", "share_of_atoms": 0.111, "formation_energy_eV_per_atom": -0.466, "structure_is_from": "the Materials Project"}], "energy_above_that_mixture_meV_per_atom": 52}, "notes_on_the_results": {"notes": ["The relaxed crystal is itself among the listed phases, one from Alexandria.", "No lower state came from starting with parallel or opposed spins."]}, "run_times": {"relaxation_and_ground_state": ["The learned potential PET-OMat, first guess at the structure, which DFT may not use (6 atoms): 9 s on 4 vCPUs (AMD EPYC).", "r²SCAN single point, 14 runs: from 8 s (6 atoms, 384 k-points, light settings) to 28 s (12 atoms, 200 k-points, spin-polarised, light settings) on 4 vCPUs (AMD EPYC), summing to 3.5 min.", "r²SCAN relaxation (6 atoms, 392 k-points, 6 steps): 14 s on 4 vCPUs (AMD EPYC).", "r²SCAN relaxation (6 atoms, 968 k-points, 5 steps): 9 s on 16 vCPUs (AMD EPYC).", "r²SCAN single point with band energies (6 atoms, 486 k-points, bands at 234 k-points): 14 s on 4 vCPUs (AMD EPYC).", "Together these used 19 vCPU-minutes."]}}